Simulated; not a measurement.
{"formula": "Mg6PtGa2", "space_group": "P-62m", "property": "optical response and colour of a metal", "method": {"name": "r²SCAN", "program": "dft", "known_error": "In our tests on 21 metals, its reflectance near 633 nm missed the measured one by 4 percentage points in the median, but by 19 to 28 in copper, TiN and AuAl₂, and in an earlier test by 38 in VN."}, "notes": ["The spectrum is that of independent particles, without local fields or spin–orbit coupling. The free electrons' damping isn't calculated, but taken as 0.1 eV. The transitions between bands are smeared by 0.1 eV, and their lifetimes, which would smooth peaks and dips, are left out.", "A reflectance is a flat surface's at normal incidence, and the colour is that of its mirror reflection in daylight. They and ε are means over polarisations. The film is free-standing and has that mean ε, and the sunlight is AM1.5G. The sphere is far smaller than the wavelength, and a value for a range is a mean over photon energy.", "The lowest plasmon is taken as the first energy at which ε₁ rises through zero with an ε₂ under 2, or under 5 if that zero is sharp. The strongest peak of energy loss can lie far higher. Over 8 eV ε₁ often grazes zero, so the plasmon can be many eV wide, and another zero could have counted. Its energy hasn't been tested against measurement."], "structure": {"cell": {"a": 7.747, "c": 3.303}, "sites": [["Mg", "3f", 0.3755, 0, 0], ["Mg", "3g", 0.7319, 0, 0.5], ["Pt", "1a", 0, 0, 0], ["Ga", "2d", "1/3", "2/3", 0.5]], "relaxed_in": "r²SCAN", "starting_structure": "a calculated one from the Alexandria database"}, "values": {"unscreened_plasma_energy_of_free_electrons_eV": 5.23, "least_unscreened_plasma_energy_over_polarisations_eV": 5.12, "polarisation_of_plasmon_and_onset": "none, as they are those of the mean ε", "lowest_plasmon_eV": 12.03, "interband_onset_eV": null, "reflectance_percent": {"450 nm": 70, "550 nm": 76, "633 nm": 78, "650 nm": 78}, "permittivity_at_633_nm": {"ε1": -24, "ε2": 28}, "interband_ε2": {"0.5 eV": 89, "0.75 eV": 79, "1 eV": 60, "1.25 eV": 40, "1.5 eV": 33, "2 eV": 25, "3 eV": 11, "5 eV": 2.8}, "plasmonic_quality_−ε1/ε2_at_633_nm": 0.84, "colour_CIELAB": {"L*": 90, "a*": 0, "b*": 4, "C*": 4}, "sunlight_absorbed_by_an_opaque_piece_percent": 25, "daylight_through_a_10_nm_film_percent": 17, "width_of_hyperbolic_range_eV": 0.0, "absorption_of_a_small_sphere_in_water_um2_per_um3": {"400 to 700 nm": 11, "700 to 1350 nm": 3.0}, "mean_interband_ε2_from_800_to_2500_nm": 59}, "ground_state": {"method": "r²SCAN", "program": "dft", "energy_above_hull_meV_per_atom": 19, "magnetic_order": "none"}, "notes_on_the_results": {"notes": ["The free electrons' plasma energy is 5.23 eV (5.1 across c and 5.4 along c). With the transitions between bands, the lowest plasmon lies at 12.03 eV, where the mean ε₁ rises through zero and ε₂, with the free electrons' part, is 0.51.", "The mean ε₂ of the transitions between bands is already over 1 at 0.3 eV, the lowest energy that is looked at, so no onset is given. A clear window, in which it stays under 1 just above the plasmon, is looked for only where the plasmon lies under 5 eV.", "At 633 nm, by axis, ε is −22 + 37i across c and −27 + 11i along c. Depending on the polarisation, it reflects 74% across c and 87% along c, a contrast of 13 points.", "The absorption of a small sphere of it in water has no strong, clear peak between 0.5 and 5 eV, but rises to 159 μm² per μm³ by 5 eV. The sphere's plasmon needs ε₁ near −3.5 and a small ε₂.", "From 1.43 eV to 1.66 eV, ε₁ is negative for one polarisation and positive for another. But to count as hyperbolic it has to be larger in size than ε₂ in both, and no such range is 0.05 eV wide. Within that stretch it comes nearest at 1.52 eV, where ε is 2.2 + 35i across c and −48 + 30i along c."]}, "run_times": {"this_property": ["r²SCAN single point with independent-particle optics (9 atoms, 468 k-points, 109 bands, k·p interpolation between the k-points): 87 s on 4 vCPUs (AMD EPYC)."]}}